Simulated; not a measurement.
{"formula": "FeCo6Zn", "space_group": "P-6m2", "property": "optical response and colour of a metal", "method": {"name": "r²SCAN", "program": "dft", "known_error": "In our tests on 21 metals, its reflectance near 633 nm missed the measured one by 4 percentage points in the median, but by 19 to 28 in copper, TiN and AuAl₂, and in an earlier test by 38 in VN."}, "notes": ["The spectrum is that of independent particles, without local fields or spin–orbit coupling. The free electrons' damping isn't calculated, but taken as 0.1 eV. The transitions between bands are smeared by 0.1 eV, and their lifetimes, which would smooth peaks and dips, are left out.", "A reflectance is a flat surface's at normal incidence, and the colour is that of its mirror reflection in daylight. They and ε are means over polarisations. The film is free-standing and has that mean ε, and the sunlight is AM1.5G. The sphere is far smaller than the wavelength, and a value for a range is a mean over photon energy. The dip is the lowest clear local minimum from 390 to 750 nm, and its place is only rough.", "These are the figures of the magnetic order that is given, and can change much with that order. The plasma energy and colour can be far off if the moments are false.", "The lowest plasmon is taken as the first energy at which ε₁ rises through zero with an ε₂ under 2, or under 5 if that zero is sharp. The strongest peak of energy loss can lie far higher. Over 8 eV ε₁ often grazes zero, so the plasmon can be many eV wide, and another zero could have counted. Its energy hasn't been tested against measurement.", "The remaining notes are on the crystal's structure and ground state.", "r²SCAN puts the magnetic metals Cr, Fe and Co too low in energy beside many of their compounds, so one that has been made can seem unstable, most of all where that element is among its competing phases.", "r²SCAN can give a metal moments that are too large, or that the real one lacks, and can choose the wrong order."], "values": {"unscreened_plasma_energy_of_free_electrons_eV": 5.36, "least_unscreened_plasma_energy_over_polarisations_eV": 5.13, "polarisation_of_plasmon_and_onset": "along c", "lowest_plasmon_eV": 12.39, "interband_onset_eV": null, "reflectance_percent": {"450 nm": 66, "550 nm": 64, "633 nm": 62, "650 nm": 62}, "permittivity_at_633_nm": {"ε1": -5.9, "ε2": 26}, "dip_in_reflectance": {"wavelength_nm": 620, "reflectance_percent": 62}, "interband_ε2": {"0.5 eV": 133, "0.75 eV": 51, "1 eV": 39, "1.25 eV": 28, "1.5 eV": 26, "2 eV": 26, "3 eV": 13, "5 eV": 5.0}, "plasmonic_quality_−ε1/ε2_at_633_nm": 0.23, "colour_CIELAB": {"L*": 84, "a*": -1, "b*": -2, "C*": 2}, "sunlight_absorbed_by_an_opaque_piece_percent": 30, "daylight_through_a_10_nm_film_percent": 16, "width_of_hyperbolic_range_eV": 0.0, "absorption_of_a_small_sphere_in_water_um2_per_um3": {"400 to 700 nm": 12, "700 to 1350 nm": 4.2}, "mean_interband_ε2_from_800_to_2500_nm": 46}, "structure": {"cell": {"a": 5.005, "c": 4.103}, "sites": [["Fe", "1a", 0, 0, 0], ["Co", "3j", 0.5025, 0.4975, 0], ["Co", "3k", 0.8319, 0.1681, 0.5], ["Zn", "1d", "1/3", "2/3", 0.5]], "relaxed_in": "r²SCAN", "starting_structure": "a calculated one from the Alexandria database"}, "ground_state": {"method": "r²SCAN", "program": "dft", "energy_above_hull_meV_per_atom": 138, "magnetic_order": "ferromagnetic"}, "notes_on_the_results": {"notes": ["The free electrons' plasma energy is 5.36 eV (5.1 across c and 5.8 along c). The plasmon is given for light polarised along c, where the crystal conducts best. With the transitions between bands, the lowest plasmon lies at 12.39 eV, where that polarisation's ε₁ rises through zero and ε₂, with the free electrons' part, is 2.0.", "For light polarised along c, the ε₂ of the transitions between bands is already over 1 at 0.3 eV, the lowest energy that is looked at, so no onset is given. A clear window, in which it stays under 1 just above the plasmon, is looked for only where the plasmon lies under 5 eV.", "At 633 nm, depending on the polarisation, it reflects 61% across c and 64% along c, a contrast of 3 points.", "The absorption of a small sphere of it in water has no strong, clear peak between 0.5 and 5 eV, but rises to 103 μm² per μm³ by 5 eV. The sphere's plasmon needs ε₁ near −3.5 and a small ε₂."]}, "run_times": {"this_property": ["r²SCAN single point with independent-particle optics (8 atoms, 1,200 k-points, 139 bands, k·p interpolation between the k-points, spin-polarised): 9.0 min on 4 vCPUs (Intel Xeon)."]}}